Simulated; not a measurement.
{"formula": "LuFeO3", "space_group": "P6_3cm", "property": "magnetic ordering temperature, exchange couplings and magnons", "method": {"name": "r²SCAN linear response, with a classical Monte Carlo", "program": "The DFT code and UppASD 6.0.2"}, "notes": ["These values belong to the calculated collinear order, which may well not be the real one, and another order would have others.", "The spins are turned slightly, with all the electrons free to relax, and the energy is mapped on E = −Σ J e·e over pairs of unit vectors, so a positive J favours parallel spins.", "The response leaves out the U with which the crystal was relaxed.", "The model leaves out anisotropy, which can hold a collinear order against a small gain.", "The Curie–Weiss temperature is much rougher than an ordering temperature, and can have the wrong sign where couplings compete.", "A coupling's neighbours are the number of such pairs that an atom of its first site has, on average.", "With the same couplings, quantum spins S would have mean-field and Curie–Weiss temperatures (S + 1)/S times as large as these classical ones.", "An element's sites are numbered as they come in the structure.", "The remaining notes are on the crystal's structure and ground state.", "In our tests on oxides, the gap in r²SCAN with a U missed measured ones by 0.5 eV on average, and was about as often too wide as too narrow.", "r²SCAN+U can choose the wrong magnetic order, or give one to a crystal that really has none."], "caution": "Some of these results are doubtful; see the notes after them.", "structure": {"cell": {"a": 5.966, "c": 11.722}, "sites": [["Lu", "2a", 0, 0, 0], ["Lu", "4b", "1/3", "2/3", 0.0439], ["Fe", "6c", 0.334, 0, 0.2759], ["O", "2a", 0, 0, 0.3003], ["O", "4b", "1/3", "2/3", 0.2555], ["O", "6c", 0.3044, 0, 0.1105], ["O", "6c", 0.3621, 0, 0.4397]], "relaxed_in": "r²SCAN+U (U = 2.5 eV on Fe)", "starting_structure": "a calculated one from the Materials Project"}, "values": {"neel_temperature_K": null, "mean_field_temperature_K": null, "curie_weiss_temperature_K": -983, "model_keeps_the_order": false, "magnon_bandwidth_meV": null, "mean_spins_with_what_they_induce_μB": {"Fe": 4.76}, "chief_couplings": [{"pair": "Fe–Fe", "distance_Å": 3.44, "neighbours": 6, "spins": "67% opposed", "J_meV": {"from": -45.2, "to": -28.6}}, {"pair": "Fe–Fe", "distance_Å": 5.97, "neighbours": 4, "spins": "opposed", "J_meV": -1.5}, {"pair": "Fe–Fe", "distance_Å": 5.97, "neighbours": 2, "spins": "parallel", "J_meV": -0.3}, {"pair": "Fe–Fe", "distance_Å": 6.19, "neighbours": 6, "spins": "33% opposed", "J_meV": -0.5}, {"pair": "Fe–Fe", "distance_Å": 6.89, "neighbours": 4, "spins": "parallel", "J_meV": -1.0}, {"pair": "Fe–Fe", "distance_Å": 6.89, "neighbours": 2, "spins": "parallel", "J_meV": -0.6}]}, "measured": ["The measured magnetic order is antiferromagnetic, in a 120° pattern, at 5 K, by neutron diffraction, on a film (Disseler et al., arXiv:1411.1694, 2014).", "A real order can be non-collinear, or repeat over a longer distance than any of the few arrangements that are calculated."], "ground_state": {"method": "r²SCAN+U", "program": "dft", "energy_above_hull_meV_per_atom": 0, "magnetic_order": "antiferromagnetic"}, "notes_on_the_results": {"notes": ["In this calculation it is an insulator. The moments on O3 (0.13 μB) and O4 (0.15 μB) count as induced, and not as spins. Induced moments are by Hirshfeld's partitioning.", "All of one atom's couplings add up to: Fe +111 meV. In such a sum each counts as positive where it favours this order. The model fades them out between 7 and 14 Å, and each sum is of the faded ones, though the chief couplings are given whole. Pairs that the crystal's symmetry relates have different couplings in this order, which no Heisenberg model on a rigid lattice would give. One cause may be that the order strains the cell, so that the pairs' lengths differ from those listed by up to 0.02 Å. The couplings are therefore averaged, and then add up to: Fe +76.5 meV. In the model, parallel spins lie 165 meV per spin above this order, with the structure held.", "Cooled in UppASD, the model ends in a spiral or canted state, 19 meV per spin below this order. That gain is 33.5% of the cooled state's energy. In that state the Fe–Fe pairs at 3.44 Å that are parallel in this order have a mean cosine of −0.50, and the Fe–Fe pairs at 3.44 Å that are opposed in this order have a mean cosine of −0.50. That is for the averaged couplings. With those that were calculated, a small turn lowers this order's energy.", "In a classical Monte Carlo (UppASD) the cooled state orders at 134 K, against 445 K in mean field. Since that state isn't the collinear order that was calculated, neither of its temperatures is given as a value. Couplings from small turns may not hold so far from the calculated order, so they suggest only that turning some spins would lower it. In one direction its order has next to no stiffness, since its layers or chains are hardly coupled or since couplings cancel, and a lone layer or chain of such spins never quite orders. So the Monte Carlo's figure is only an estimate: the temperature at which the order spreads across the finite sample that was simulated, or across one of its layers. Whether and where the real crystal orders would depend on its anisotropy and on quantum fluctuations, which are left out.", "The response is on a k-mesh of 45 points, with a smearing of 0.05 eV.", "For Cr, Mn, Fe and Ni, r²SCAN's couplings are usually too strong (judging by Alaei et al., arXiv:2504.15764). Classical spins order too low, which partly hides that in the temperature.", "The remaining notes are on the crystal's structure and ground state.", "In rougher runs, whose k-points may differ, another magnetic order lies only 0.1 meV per Fe above the one that is given, and has a gap in r²SCAN+U that is about 0.3 eV narrower.", "A non-collinear magnetic order, of which none was calculated, is likely to be lower.", "In its magnetic order, a distortion shifts atoms by up to 0.02 Å, which is averaged out in the structure that is given."]}, "run_times": {"this_property": ["r²SCAN single point (60 atoms, 24 k-points, spin-polarised, light settings): 62 s on 16 vCPUs (Intel Xeon).", "r²SCAN single point with exchange couplings (60 atoms, 45 k-points, spin-polarised): 3.6 min on 60 vCPUs (Intel Xeon).", "UppASD, classical Heisenberg Monte Carlo temperature scan with the model's ground state (12 spins and 1,164 couplings per cell, supercells of some thousands of spins): 7.6 min on 2 vCPUs (AMD EPYC).", "Together these used 4.1 vCPU-hours."]}}